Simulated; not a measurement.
{"material": "amorphous Na₂Si₂O₅", "defect": "V in place of Si", "method": "These results are calculated by density functional theory, in the hybrid HSE06 unless a key names another functional. The film is modelled by 6 periodic cells, with no surface, which were chosen from 8 for a low energy, a wide gap and few dangling bonds. First the learned potential PET-MAD-S 1.6 quenched them from the melt at about 70 K/ps, with springs to keep hot anions from pairing. r²SCAN then aged each by keeping whichever of over 100 local disturbances lowered it, and r²SCAN+rVV10 relaxed it to zero stress. Plain r²SCAN then relaxed its atoms once more. Each site is a random Si atom of a cell. The film only relaxes about the defect, and isn't melted or annealed with it, so an impurity that was there during growth may be bonded otherwise. Our plane-wave PAW DFT code relaxed each charge at fixed volume and spin, first in r²SCAN (500 eV) from distorted starts and from the neighbouring charges' structures, and then in HSE06 (450 eV) from the best of those, at the k-point (¼, ¼, ¼), with Γ too for the band edges. Spin–orbit coupling and zero-point motion are left out. Charged cells have Kumagai and Oba's correction, and vertical levels that of Gake et al., both in our own code, with the film's dielectric constants from perturbation theory in r²SCAN, at Γ in one to three of its cells.", "known_error": "In our tests, mostly on vacancies, H and main-group guests in oxides and nitrides, a site's thermodynamic level in HSE06 moved by 0.05 eV in VASP at the same structures (root mean square), by 0.2 in a cell four times as large, and by 0.2 with 60% more starts, which moved a mean of six sites by 0.1. Most hardly moved, and a few by 1 eV or more. Those starts moved HSE06's vertical levels by 0.4 eV, and formation energies in both HSE06 and r²SCAN by 0.2, apart from two sites in Si₃N₄. Where we compared them, HSE06's gaps of such cells lay from about 1.5 eV under measured ones (SiO₂ and AlN) to about 1 over (Nb₂O₅), so whether a level near an edge is in a real film's gap isn't settled.", "check_against_measurements": "In HSE06, eleven vertical levels in amorphous oxides were 0.9 eV from measured absorption, photoemission and detrapping energies (root mean square), which misses our bar of 0.6, though an absorption also has the attraction that these leave out. The error in a change was 1.2 eV, against 2.1 for predicting none. HSE06's thermodynamic levels in two silicate glasses failed against redox potentials in melts: under 80% of pairs were in order, and changes were worse than predicting none. A melt compensates each charge and these cells don't, and the errors follow the defect's charge, by about 1 eV for each unit.", "warnings": ["Some of these results are doubtful; see the notes after them."], "definitions": "A level is the Fermi level at which two relaxed charges are equal in energy, whatever barrier lies between them. A vertical level keeps the atoms of its first charge, and has no attraction between electron and hole. Each method's edges are its own highest filled and lowest empty levels of the same cell with nothing added. They can be tail states, and they and the film's own traps can lie on the miscoordinated atoms that a fast quench leaves. U is the level at which a charge gains an electron less that at which it loses one. It is given only at sites where every carrier is on or beside the defect, and the spin on the V changes in both steps with no bond between anions made or broken, so its mean needn't be the difference of the mean levels. A carrier counts as spread if under about half of it lies in a sphere of 15 atoms' volume. So small a cell can't hold a shallow, hydrogen-like state. A state with no unpaired electron is spin-restricted. Each method has its own state of each charge, which is the lowest that it found, except that one with a spread carrier has to be 0.7 eV lower to count, and one with a carrier trapped elsewhere 0.5 eV. Charges that weren't tried can be lower, as the film itself can trap further carriers. A bond is any contact within 0.45 Å of the covalent radii's sum that no third atom bridges at over 80°. Formation energies have the Fermi level at the method's own valence edge, and exchange atoms with bcc V and Si. They leave out what the glass itself gained, where undoing the defect shows a gain. If the V held all the change, its formal valence would be the charge plus 4. An atom's spin or share is that in its Voronoi cell.", "charges_tried": ["+1", "0", "−1", "−2"], "site": "6 of 6", "place_angstrom": [6.42, 2.2, 0.11], "bonds_of_the_Si_that_was_there_in_r2scan": "O at 1.57, O at 1.64, O at 1.64, O at 1.67 Å", "the_host_cells_atoms_by_number_of_bonds_in_r2scan": {"Na": {"4": 10, "5": 6, "6": 4, "7": 4}, "O": {"2": 9, "3": 25, "4": 18, "5": 8}, "Si": {"4": 23, "5": 1}}, "structure_before_relaxing_made_from_the_r2scan_host": {"lattice_angstrom": [[11.348, -0.307, -0.09], [-0.308, 11.655, -0.095], [-0.088, -0.098, 11.255]], "positions_angstrom": {"Na1": [5.57, 4.68, 9.68], "Na2": [7.85, 5.43, 4.3], "Na3": [7.6, 8.24, 2.28], "Na4": [-0.09, 1.99, 10.95], "Na5": [3.48, 1.35, 10.83], "Na6": [1.69, 10.52, 0.19], "Na7": [9.1, 1.71, 1.56], "Na8": [0.36, 10.14, 3.08], "Na9": [8.2, 6.5, 7.77], "Na10": [4.79, 6.48, 3.32], "Na11": [-0.23, 7.94, 10.41], "Na12": [2.74, 9.79, 8.53], "Na13": [10.66, 10.27, 9.08], "Na14": [9.07, 8.66, 5.22], "Na15": [9.98, 12.11, 6.57], "Na16": [3.97, 4.33, 1.19], "Na17": [3.36, 10.29, 3.01], "Na18": [3.92, 7.99, 0.26], "Na19": [5.5, 8.18, 5.78], "Na20": [11.99, -1.95, 6.08], "Na21": [8.83, 0.75, 9.14], "Na22": [7.77, 3.34, 7.32], "Na23": [0.62, 4.83, 0.83], "Na24": [2.15, 3.84, 6.48], "O25": [8.87, 10.54, 7.83], "O26": [5.19, 2.5, 3.84], "O27": [5.95, 4.71, 2.57], "O28": [5.07, 2.95, 10.97], "O29": [2.12, 0.04, 9.56], "O30": [11.23, 0.98, 8.73], "O31": [10.23, 2.76, 4.63], "O32": [2.82, 6.3, 1.59], "O33": [7.68, 3.18, 4.01], "O34": [9.6, 0.21, 11.15], "O35": [10.77, 9.63, 11.27], "O36": [0.53, 5.03, 5.19], "O37": [0.47, 8.76, 8.09], "O38": [9.96, 8.35, 2.97], "O39": [7.67, 4.93, 10.85], "O40": [6.2, 0.59, -0.07], "O41": [6.86, 2.37, 1.69], "O42": [3.74, 11.27, 6.67], "O43": [10.34, 5.89, 3.47], "O44": [4.27, 6.35, 7.23], "O45": [-0.06, 7.53, 5.83], "O46": [9.95, 3.51, 0.37], "O47": [5.67, 1.58, 6.33], "O48": [8.45, 1.64, 6.2], "O49": [7.66, 2.42, 10.42], "O50": [8.89, 6.55, 1.36], "O51": [5.57, 10.99, 4.85], "O52": [0.22, 7.05, 1.43], "O53": [3.15, 4.97, 9.19], "O54": [7.44, 8.53, 6.75], "O55": [10.67, 5.98, 8.05], "O56": [9.81, 10.95, 2.12], "O57": [1.48, 7.12, 3.74], "O58": [6.41, 4.94, 7.68], "O59": [5.51, 8.77, 3.42], "O60": [9.22, 4.86, 5.97], "O61": [10.12, 10.7, 4.75], "O62": [2.1, 8.89, 1.81], "O63": [3.61, 11.34, 0.9], "O64": [5.55, 9.67, 0.11], "O65": [6.26, 10.9, 7.41], "O66": [7.79, 10.04, 3.69], "O67": [1.98, 10.92, 4.68], "O68": [3.23, 7.68, 9.36], "O69": [6.99, 9.26, 9.25], "O70": [2.22, 2.58, 8.58], "O71": [5.92, 6.07, 5.24], "O72": [9.33, 3.9, 9.05], "O73": [8.18, 9.67, 0.47], "O74": [0.59, 4.52, 9.58], "O75": [4.49, 3.96, 6.04], "O76": [8.77, 0.87, 3.65], "O77": [5.86, 11.16, 2.28], "O78": [6.86, 7.49, -0.03], "O79": [1.77, 6.45, 7.46], "O80": [9.07, 7.01, 9.96], "O81": [11.11, 3.47, 7.12], "O82": [2.13, 3.28, 11.17], "O83": [3.22, 1.78, 5.42], "O84": [1.57, 0.5, 6.99], "Si85": [7.49, 9.78, 7.74], "Si86": [8.24, 6.57, -0.16], "Si87": [4.7, 2.49, 5.38], "Si88": [1.43, 1.08, 8.56], "Si89": [2.77, 0.26, 5.9], "Si90": [8.71, 2.09, 4.72], "Si91": [6.16, 10.21, 3.56], "Si92": [10.49, 3.98, 5.67], "Si93": [9.11, 11.03, 3.58], "Si94": [5.32, 11.6, 6.33], "Si95": [6.89, 9.0, 10.8], "Si96": [6.39, 3.26, 2.99], "Si97": [10.19, 6.98, 2.23], "Si98": [0.39, 7.32, 7.44], "Si99": [0.25, 6.5, 4.58], "Si100": [9.6, 10.57, 0.52], "Si101": [1.76, 7.37, 2.1], "Si102": [5.39, 5.33, 6.54], "Si103": [3.13, 6.45, 8.39], "Si104": [8.71, 3.69, 10.58], "Si105": [10.74, 4.39, 8.41], "Si106": [5.17, 11.13, 0.79], "Si107": [2.08, 3.81, 9.68], "V108": [6.42, 2.2, 0.11]}}, "gap_in_hse06_ev": 5.13, "gap_in_r2scan_ev": 4.03, "levels": [{"charges": "+1/0", "above_valence_edge_in_hse06_ev": 1.87, "below_conduction_edge_in_hse06_ev": 3.26, "above_valence_edge_in_r2scan_ev": 1.46}, {"charges": "0/−1", "above_valence_edge_in_hse06_ev": 3.65, "below_conduction_edge_in_hse06_ev": 1.47, "above_valence_edge_in_r2scan_ev": 3.05}, {"charges": "−1/−2", "above_valence_edge_in_hse06_ev": 4.67, "below_conduction_edge_in_hse06_ev": 0.46, "above_valence_edge_in_r2scan_ev": 3.85}], "vertical_levels": [{"from_charge": "+1", "to_charge": "0", "above_valence_edge_in_hse06_ev": 3.44, "below_conduction_edge_in_hse06_ev": 1.69}, {"from_charge": "0", "to_charge": "+1", "above_valence_edge_in_hse06_ev": 0.03, "below_conduction_edge_in_hse06_ev": 5.1}, {"from_charge": "0", "to_charge": "−1", "above_valence_edge_in_hse06_ev": 5.16, "below_conduction_edge_in_hse06_ev": -0.03, "notes_on_hse06": ["Here it lies within the conduction band."]}, {"from_charge": "−1", "to_charge": "0", "above_valence_edge_in_hse06_ev": 2.14, "below_conduction_edge_in_hse06_ev": 2.99}, {"from_charge": "−2", "to_charge": "−1", "above_valence_edge_in_hse06_ev": 2.84, "below_conduction_edge_in_hse06_ev": 2.29}], "u_by_charge_in_hse06_ev": {"0": 1.78, "−1": 1.02}, "states_in_hse06": [{"charge": "+1", "unpaired_electrons": 0, "lowest_of_the_charges_tried_at_fermi_levels": "below 1.87 eV", "formation_energy_in_r2scan_ev": 0.31, "correction_included_in_hse06_ev": 0.37, "bonds_of_the_added_V": "O at 1.61, O at 1.71, O at 1.71, O at 1.76 Å", "unpaired_electrons_tried_in_either_method": [0], "starts": {"HSE06": 1, "r²SCAN": 7}, "largest_force_ev_per_angstrom": 0.027, "relaxed_positions_of_atoms_that_moved_over_0.15_angstrom": {"Na1": [5.59, 4.89, 9.71], "Na7": [9.28, 1.83, 1.71], "Na16": [3.86, 4.36, 1.32], "O34": [9.42, 0.31, 11.2], "O35": [10.68, 9.77, 11.22], "O40": [6.05, 0.51, -0.12], "O49": [7.73, 2.47, 10.26]}}, {"charge": "0", "unpaired_electrons": 1, "carriers": "on or beside the defect", "lowest_of_the_charges_tried_at_fermi_levels": "above 1.87 eV and below 3.65 eV", "formation_energy_in_r2scan_ev": 1.77, "bonds_of_the_added_V": "O at 1.64, O at 1.77, O at 1.84, O at 1.88 Å", "atoms_with_most_spin": [{"atom": "V108", "spin": 0.94}], "unpaired_electrons_tried_in_either_method": [1], "starts": {"HSE06": 1, "r²SCAN": 9}, "largest_force_ev_per_angstrom": 0.021, "relaxed_positions_of_atoms_that_moved_over_0.15_angstrom": {"Na1": [5.6, 4.9, 9.64], "Na2": [7.92, 5.49, 4.43], "Na4": [-0.24, 1.98, 10.83], "Na9": [8.32, 6.36, 7.75], "Na15": [9.78, 12.15, 6.75], "Na21": [8.1, 0.27, 9.59], "Na22": [7.57, 2.97, 7.68], "O25": [8.75, 10.54, 7.95], "O26": [5.33, 2.47, 3.99], "O28": [4.99, 3.03, 10.8], "O33": [7.78, 3.31, 3.96], "O40": [6.2, 0.49, -0.19], "O44": [4.39, 6.31, 7.32], "O47": [5.64, 1.5, 6.49], "O49": [7.71, 2.46, 10.11], "O55": [10.81, 6.08, 8.08], "O60": [9.39, 5.04, 5.97], "O65": [6.18, 10.72, 7.38], "O72": [9.37, 4.07, 8.98], "O79": [1.88, 6.55, 7.4]}}, {"charge": "−1", "unpaired_electrons": 2, "carriers": "on or beside the defect", "lowest_of_the_charges_tried_at_fermi_levels": "above 3.65 eV and below 4.67 eV", "formation_energy_in_r2scan_ev": 4.82, "correction_included_in_hse06_ev": 0.19, "bonds_of_the_added_V": "O at 1.72, O at 1.89, O at 1.94, O at 1.96 Å", "atoms_with_most_spin": [{"atom": "V108", "spin": 1.81}], "other_minima": [{"uncorrected_energy_over_this_in_hse06_ev": 0.13, "unpaired_electrons": 2}], "unpaired_electrons_tried_in_either_method": [0, 2], "starts": {"HSE06": 2, "r²SCAN": 16}, "largest_force_ev_per_angstrom": 0.022, "relaxed_positions_of_atoms_that_moved_over_0.15_angstrom": {"Na1": [5.57, 4.86, 9.6], "Na2": [7.74, 5.42, 4.46], "Na4": [-0.26, 1.96, 10.86], "Na7": [8.86, 1.75, 1.48], "Na9": [8.33, 6.34, 7.75], "Na15": [9.74, 12.15, 6.76], "Na21": [8.05, 0.24, 9.64], "Na22": [7.54, 2.91, 7.64], "Na23": [0.44, 4.77, 0.82], "O25": [8.74, 10.54, 7.96], "O26": [5.3, 2.57, 4.06], "O28": [4.8, 3.13, 10.74], "O33": [7.79, 3.26, 3.89], "O40": [6.26, 0.4, -0.22], "O41": [6.64, 2.29, 1.79], "O43": [10.49, 5.81, 3.41], "O44": [4.43, 6.31, 7.51], "O46": [9.85, 3.44, 0.23], "O47": [5.63, 1.51, 6.52], "O48": [8.38, 1.71, 6.08], "O49": [7.7, 2.44, 9.95], "O55": [10.83, 6.08, 8.04], "O58": [6.56, 4.84, 7.6], "O60": [9.39, 5.07, 5.89], "O64": [5.55, 9.54, 0.19], "O65": [6.17, 10.71, 7.38], "O71": [5.76, 6.05, 5.29], "O72": [9.34, 4.13, 8.94], "O75": [4.46, 3.92, 6.25], "O76": [8.89, 0.93, 3.58], "O79": [1.91, 6.56, 7.38], "Si87": [4.73, 2.48, 5.55], "Si98": [0.51, 7.4, 7.37], "Si104": [8.68, 3.65, 10.38], "V108": [6.29, 2.34, -0.07]}}, {"charge": "−2", "unpaired_electrons": 3, "carriers": "on or beside the defect", "lowest_of_the_charges_tried_at_fermi_levels": "above 4.67 eV", "formation_energy_in_r2scan_ev": 8.66, "correction_included_in_hse06_ev": 0.61, "bonds_of_the_added_V": "O at 1.95, O at 1.97, O at 2.06, O at 2.06, Na at 3.43 Å", "atoms_with_most_spin": [{"atom": "V108", "spin": 2.67}], "other_minima": [{"uncorrected_energy_over_this_in_hse06_ev": 0.95, "unpaired_electrons": 1, "carriers": "some trapped elsewhere in the film"}, {"uncorrected_energy_over_this_in_hse06_ev": 0.95, "unpaired_electrons": 3, "carriers": "some trapped elsewhere in the film"}, {"uncorrected_energy_over_this_in_hse06_ev": 1.4, "unpaired_electrons": 1}], "unpaired_electrons_tried_in_either_method": [1, 3], "starts": {"HSE06": 5, "r²SCAN": 18}, "largest_force_ev_per_angstrom": 0.027, "relaxed_positions_of_atoms_that_moved_over_0.15_angstrom": {"Na1": [5.72, 5.4, 9.7], "Na2": [7.01, 5.38, 4.78], "Na4": [-0.19, 2.1, 10.42], "Na5": [3.16, 1.3, 12.06], "Na6": [1.52, 10.44, 0.72], "Na7": [9.0, 1.59, 1.29], "Na8": [0.49, 9.95, 3.78], "Na10": [4.35, 6.62, 3.57], "Na11": [-0.08, 7.88, 10.27], "Na12": [2.3, 9.64, 8.94], "Na13": [10.68, 10.55, 9.22], "Na14": [9.26, 8.67, 5.23], "Na15": [9.76, 12.54, 6.68], "Na16": [3.85, 4.58, 1.44], "Na17": [3.43, 10.23, 3.43], "Na18": [3.81, 8.34, 0.43], "Na19": [5.44, 8.62, 5.93], "Na20": [11.77, -1.27, 6.65], "Na21": [7.69, 0.33, 9.69], "Na22": [7.36, 3.15, 7.65], "Na23": [0.41, 4.79, 0.38], "Na24": [1.58, 3.46, 7.39], "O25": [9.22, 10.53, 7.61], "O26": [4.66, 2.96, 4.44], "O27": [5.67, 4.89, 2.94], "O28": [4.55, 3.72, 10.58], "O29": [1.89, 0.12, 10.33], "O30": [11.89, 0.83, 8.17], "O31": [9.64, 2.82, 4.68], "O32": [3.01, 6.62, 1.62], "O33": [7.16, 2.87, 3.72], "O34": [9.64, 0.05, 10.95], "O35": [10.77, 9.47, 11.2], "O36": [0.23, 4.85, 5.27], "O37": [0.33, 8.76, 7.99], "O39": [7.57, 4.95, 10.97], "O40": [5.95, 0.59, -0.17], "O41": [5.08, 2.51, 1.92], "O42": [4.47, 11.26, 6.22], "O44": [4.32, 6.47, 8.13], "O45": [0.01, 7.45, 5.71], "O46": [9.71, 3.36, 0.16], "O47": [5.64, 1.92, 6.67], "O48": [7.87, 1.4, 5.94], "O49": [7.42, 2.52, 9.98], "O51": [6.09, 11.67, 4.52], "O53": [2.68, 4.98, 9.39], "O55": [10.7, 5.92, 7.85], "O56": [9.95, 10.95, 2.02], "O57": [1.57, 6.67, 3.76], "O58": [6.41, 5.11, 7.51], "O59": [5.51, 9.14, 3.64], "O60": [8.95, 5.16, 5.76], "O61": [10.21, 10.9, 4.7], "O62": [1.93, 8.93, 2.38], "O63": [3.71, 10.92, 1.17], "O64": [5.64, 9.64, -0.06], "O65": [6.7, 11.15, 7.29], "O66": [7.96, 10.04, 3.63], "O67": [2.04, 10.9, 5.24], "O68": [2.59, 7.64, 9.82], "O69": [7.29, 9.54, 9.21], "O70": [2.79, 2.34, 9.08], "O71": [5.08, 6.42, 5.6], "O72": [8.98, 4.25, 8.95], "O74": [0.24, 4.15, 9.45], "O75": [4.07, 4.15, 6.72], "O76": [8.8, 0.86, 3.42], "O77": [6.23, 11.14, 2.02], "O78": [6.96, 7.5, -0.28], "O79": [1.84, 6.6, 7.46], "O80": [9.22, 6.86, 9.94], "O81": [10.44, 3.37, 7.07], "O82": [2.12, 3.29, 11.49], "O83": [3.1, 1.73, 6.11], "O84": [2.79, -0.11, 7.91], "Si85": [7.77, 9.9, 7.62], "Si87": [4.39, 2.73, 6.0], "Si88": [1.97, 0.9, 8.95], "Si89": [3.24, 0.08, 6.34], "Si90": [8.27, 1.97, 4.48], "Si91": [6.37, 10.47, 3.48], "Si92": [10.05, 4.06, 5.63], "Si93": [9.24, 11.06, 3.47], "Si94": [6.0, 12.09, 6.12], "Si95": [7.01, 9.02, 10.69], "Si96": [5.65, 3.32, 3.17], "Si99": [0.22, 6.3, 4.55], "Si102": [5.01, 5.56, 6.92], "Si103": [2.83, 6.47, 8.78], "Si104": [8.47, 3.67, 10.41], "Si105": [10.5, 4.38, 8.39], "Si107": [2.98, 3.57, 10.17], "V108": [5.94, 2.52, 0.05]}}], "notes_on_the_results": {"warnings": ["HSE06 often shares a hole between two O in silica, as at five of our six sites of Al there, where spin resonance finds it on one."]}}